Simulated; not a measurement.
{"formula": "AmSb", "space_group": "Fm-3m", "property": "orbital make-up of the electronic states", "method": {"name": "r²SCAN+rVV10, with Löwdin's projections of the states", "program": "our DFT code", "known_error": "In our tests on 61 crystals, our DFT code and VASP agreed within 0.05 eV on a centre and 1 point on a share nine times in ten, but another choice of orbitals often changes a share by 10 to 60% of itself, and typically moves a centre by 0.1 eV, or by 0.3 for an early metal's d and 0.7 for a metal's p."}, "notes": ["Our DFT code projects the states on free atoms' orbitals, made orthogonal by Löwdin's method, and our own script averages over energy, so counts and shares are approximate.", "A shell's centre is the mean energy of the middle 80% of its filled states, over all its element's atoms, and its marks are the means around their 10% and 90% points. Its count includes its share of the bonds, so a formally empty shell has one too.", "Energies are from the Fermi level, and states are counted down to −12 eV, or −17 for Am 6d, Sb 5s and Sb 5p. A shell may have gaps between its marks, so its centre is a mean and needn't be a level. Weight in a distant band can pull a mark far out, and the centre too.", "In reality the 5f states of Am are much changed by spin–orbit coupling and by correlation, which are left out, so their figures are only a rough guide.", "Densities of states are of both spins, and are converged to about 5%, except beside narrow peaks and in dips. Those at the Fermi level are averaged over about 0.1 eV, so beside a steep edge they take in its tail.", "The rest of the states lies in shells that aren't named, such as most elements' outer s, or in no orbital, as between the atoms. Most metals' empty p shells aren't projected on, so their neighbours' counts and shares take in part of that weight.", "The d shell of Am is wide enough to take in part of the neighbours' states, so its weight in the filled states and at the Fermi level can be too high.", "These states are calculated without spin–orbit coupling, which would split Sb 5p.", "The remaining notes are on the crystal's structure and ground state.", "Nearly all the compounds of Am from which the hull is built are copies of like elements' compounds, so a missing competing phase is likelier than usual.", "A partly filled 5f shell has several states in r²SCAN, and a calculation can end in one that is up to 0.1 eV per atom above the lowest, with another gap and another ranking of the magnetic orders. In our tests, r²SCAN's volumes for metals with moments on americium ran from 4 to 15% too large. In our tests against measurement, r²SCAN bound trivalent americium too weakly, by about 0.8 eV for each Am atom, and tetravalent by 0.4. So it can make americium divalent where it really isn't.", "The ground state's moments on americium are the spins alone, without the orbital moments that spin–orbit coupling brings. In trivalent americium, the usual kind, the orbital moment cancels the spin, so americium may really have no moment.", "DFT can miss strong correlation in the 5f bands of americium, so the real states at the Fermi level may be quite different.", "r²SCAN+rVV10 can give a metal moments that are too large, or that the real one lacks, and can choose the wrong order."], "caution": "The crystal's structure or ground state is in some doubt; see the notes after the results.", "values": {"filled_shells": {"Am 6d": {"electrons_per_atom": 2.0, "centre_eV": null, "lower_mark_eV": null, "upper_mark_eV": -0.5}, "Am 5f": {"electrons_per_atom": 6.6, "centre_eV": -0.56, "lower_mark_eV": -1.2, "upper_mark_eV": -0.3}, "Sb 5s": {"electrons_per_atom": 1.4, "centre_eV": -8.48, "lower_mark_eV": -9.0, "upper_mark_eV": -7.5}, "Sb 5p": {"electrons_per_atom": 3.4, "centre_eV": -1.63, "lower_mark_eV": -2.9, "upper_mark_eV": -0.8}}, "states_at_the_fermi_level_per_eV_per_atom": 1.18, "mean_states_per_eV_per_atom_in_ranges_from_the_fermi_level": {"−1.5 to 0 eV": 3.19, "−0.3 to 0 eV": 1.57, "0 to 0.3 eV": 1.04, "0 to 1.5 eV": 0.4}, "shares_at_the_fermi_level_percent": {"Am 5f": 56, "Sb 5p": 24, "Am 6d": 18, "Sb 5s": 1, "the rest": 2}, "states_at_the_fermi_level_per_eV_per_atom_of_its_element": {"Am 6d": 0.42, "Am 5f": 1.32, "Sb 5s": 0.017, "Sb 5p": 0.57}}, "structure": {"cell": {"a": 6.341}, "sites": [["Am", "4a", 0, 0, 0], ["Sb", "4b", 0.5, 0.5, 0.5]], "relaxed_in": "r²SCAN+rVV10", "starting_structure": "a measured one from the Crystallography Open Database"}, "ground_state": {"method": "r²SCAN+rVV10", "program": "our DFT code", "energy_above_hull_meV_per_atom": 42, "magnetic_order": "antiferromagnetic"}, "notes_on_the_results": {"notes": ["Part of Am 6d lies far down, among the s bands, which pull its lower mark down to −8.5 eV, and can pull its centre too, which comes out at −2.58 eV, so neither is given as a value.", "Within 1.5 eV of the Fermi level the density of states, per eV and atom and averaged over about 0.1 eV, is highest (8.95) at −0.50 eV. It stays above half of that from −0.62 to −0.38 eV. Within 1.5 eV of the Fermi level it is lowest (0.14) at +0.95 eV.", "The remaining notes are on the crystal's structure and ground state.", "In its magnetic order, a distortion strains the crystal by up to 1.1%, which is averaged out in the structure that is given.", "Spin–orbit coupling takes the ground state's density of states at the Fermi level from 1.18 to 1.74 per eV per atom. So large a change may come from a sharp peak, and is then unreliable."]}, "run_times": {"this_property": ["Our DFT code, r²SCAN+rVV10 single point with density of states (4 atoms, 9×9×9 k-mesh, 17×17×17 k-mesh for the density of states, spin-polarised): 21 s on 16 vCPUs (AMD EPYC)."]}}